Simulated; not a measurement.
{"formula": "Hf3NiC", "space_group": "Cmcm", "property": "electric field gradients and quadrupole couplings", "method": {"name": "r²SCAN", "program": "our DFT code", "known_error": "In our tests on 74 crystals, 83 quadrupole couplings of various elements lay typically 10% from the measured ones, and within 25% four times in five, though small ones can be far off."}, "notes": ["The gradients are for atoms at rest. Vzz is the tensor's principal value of largest size. A coupling is the size of eQVzz/h, for the isotope's tabulated quadrupole moment Q (Stone, IAEA, INDC(NDS)-0833, 2021). A site's number counts its element's sites in the structure's order.", "Spin–orbit coupling is left out, which can move the gradients at and beside Hf. In our tests it moved some heavy elements' by next to nothing, and Bi's in Bi₂Se₃ by over half.", "The gradient at Ni is less sure than the known error says. In our repeats of gradients over 0.3 × 10²¹ V/m² that passed our other checks, our DFT code's and VASP's sizes differed by over a quarter at 17 of 48 sites of Ni and 12 of 44 of Ir, against 4% of all others."], "caution": "Some of these results are doubtful; see the notes after them.", "structure": {"cell": {"a": 3.282, "b": 11.133, "c": 8.771}, "sites": [["Hf", "4c", 0, 0.0667, 0.25], ["Hf", "8f", 0, 0.3687, 0.0648], ["Ni", "4c", 0, 0.7497, 0.25], ["C", "4a", 0, 0, 0]], "relaxed_in": "r²SCAN", "starting_structure": "a calculated one from the Alexandria database"}, "values": {"sites": {"Hf1": {"Vzz_1e21_V_per_m2": -24.3, "asymmetry": 0.63, "Vzz_axis": "along c", "isotope": "177Hf", "quadrupole_coupling_size_MHz": 1978, "highest_NQR_line_MHz": 406}, "Hf2": {"Vzz_1e21_V_per_m2": 18.7, "asymmetry": 0.38, "Vzz_axis": "at 84° to its shortest bond (to C)", "isotope": "177Hf", "quadrupole_coupling_size_MHz": 1522, "highest_NQR_line_MHz": 321}, "Ni": {"Vzz_1e21_V_per_m2": 4.85, "asymmetry": 0.86, "isotope": "61Ni", "quadrupole_coupling_size_MHz": 19.0, "highest_NQR_line_MHz": 10.6}, "C": {"Vzz_1e21_V_per_m2": 0.51, "asymmetry": 0.08}}}, "ground_state": {"method": "r²SCAN", "program": "our DFT code", "energy_above_hull_meV_per_atom": 10, "magnetic_order": "none"}, "notes_on_the_results": {"notes": ["At Ni and C, a coarser mesh of k-points may change the gradient by up to a quarter, or by 0.04 × 10²¹ V/m² where it is small.", "Where the asymmetry is near 1, Vzz's sign and axis say little."]}, "run_times": {"this_property": ["Our DFT code, r²SCAN single point with electric field gradients, 2 runs (10 atoms): 19 s (1,176 k-points) and 41 s (2,880 k-points) on 16 vCPUs (AMD EPYC)."]}}